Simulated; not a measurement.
{"step": "CH3CCHC* → CH2CCHC* + H*", "face": "NiSi(010)", "about": "Part of a network of reactions for the thermal atomic layer deposition of NiSi on itself. The slab was cut from the crystal at rev-vdW-DF2's lattice (a = 5.156, b = 3.364, c = 5.600 Å), and is 6.7 Å thick, with its lowest 40% of atoms held and Ni and Si outermost. In rev-vdW-DF2 its surface energy is 16% above that of the lowest face that was tried, (111), at chemical potentials midway between those of the film's equilibria with its two neighbouring solids. In rev-vdW-DF2's tests of this slab with Cl, CO and an adatom, a finer k-mesh than the energies' moved an energy of adsorption by up to 0.01 eV (0.9%), a wider cell (where the site was the same) by 0.05 eV (3.9%), and more held layers by 0.03 eV (2.3%), where the percentages are of those energies' mean size. Large adsorbates in the wide cell also shift the top atoms sideways, by up to 0.5 Å, which those tests don't cover. ", "method": "Plane-wave PAW DFT in our DFT code. rev-vdW-DF2 made the structures and vibrations, from starts that learned potentials proposed, and r²SCAN+rVV10, optB88-vdW and RPBE are single points on those structures. optB88-vdW is close kin to rev-vdW-DF2, so their agreement shows little, and RPBE has no dispersion, so it binds large fragments too weakly. A star marks what is adsorbed. Each fragment is alone in its cell on a clean face, where a film that grows is crowded and rough. Energies are electronic, with no zero-point energy unless they say so. The slab is Ni40Si40, with its lowest 32 atoms held, in a cell of 1.16 nm² by 22.5 Å, with a dipole correction. Its k-mesh is 2×2 shifted for structures and 3×3 shifted for energies, which are extrapolated from a Gaussian smearing of 0.2 eV. Each energy had a search for lower electronic states. rev-vdW-DF2's also tested for a magnet, and the other methods have spin only where it found one. Wavenumbers are with the slab held still, so by the reduced mass the stretch of a bond to one of its atoms is too low, by up to about half where that atom is much the lighter. Reactants and products are each at their lowest found, and apart, from runs that aren't among those timed here. Atoms count as bonded within 1.22 times the sum of their covalent radii plus 0.1 Å, and hollows of different stacking aren't told apart.", "search": "The learned potential PET-MAD began 18 scans and 40 guesses with the bonds half made, and refined the lowest, which it also tried at 24 other places. Another learned potential climbed from 32 copies of the lowest tops. DFT tried 2 of the lowest paths, and a lower one may exist. Moves between sites and conformers are taken to be faster than the step. One calculator jumped between all these structures, which is the likely cause of any warning on its trajectory's energy.", "known_errors": ["Against 15 barriers of small molecules on Ru, Rh, Ir and NiAl, derived from measurements (three are those of functionals that match molecular beams, one of them RPBE), the mean absolute error was 0.41 eV (46% of the mean size) in rev-vdW-DF2, 0.50 (55%) in r²SCAN+rVV10, 0.35 (39%) in optB88-vdW and 0.16 (18%) in RPBE. On average rev-vdW-DF2 put the 7 from the gas 0.56 eV (77%) too low, the 5 splittings on the surface 0.29 eV (31%) too low and the 3 recombinations 0.28 eV (22%) too high. In rev-vdW-DF2, 29 differences between them of over 0.2 eV (0.87 on average) were 58% off, and 86% had the right sign. So rev-vdW-DF2 missed our pass mark (0.2 eV and 25%, with differences under 50% off and 85% right in sign). RPBE met it. Trends between faces are barely tested. No measured case had a halogen, a precursor or a large ligand, or was on Mo or a silicide.", "A random 162 steps were searched again on PET-MAD alone, about three times as hard and from another seed. In rev-vdW-DF2 its top was over 0.1 eV lower (about 14% of a typical barrier) in 24, and that much higher in 11. Only 10 of the lower ones were converged saddles that lead to the products, and those were at most 0.5 eV lower.", "As a test of the program alone, VASP made r²SCAN+rVV10 single points on the same structures for 1099 steps of smaller fragments without spin. Its barriers differed from our DFT code's by a mean 0.004 eV (0.6% of their mean size), and by at most 0.03."], "outcome": "The top is a saddle that was converged on DFT's forces, with a negative curvature along its mode. DFT relaxations from its two sides gave the structures before and after it. Those could stop at 0.05 eV/Å, so either may be a shelf and no true minimum.", "top_above_the_reactants_eV": {"rev-vdW-DF2": 0.98, "r²SCAN+rVV10": 1.01, "optB88-vdW": 1.04, "RPBE": 1.15, "range": "0.17 eV, 16% of their mean size (0.06 eV without RPBE)"}, "reaction_energy_eV": {"rev-vdW-DF2": 0.21, "r²SCAN+rVV10": 0.13, "optB88-vdW": 0.24, "RPBE": 0.37, "range": "0.24 eV, 101% of their mean size (0.11 eV without RPBE)", "signs": "agree"}, "rates": {"about": "By transition-state theory, at kT/h over the highest in free energy of the top and the two sides, with no tunnelling, diffusion or count of equivalent paths. Where two fragments meet, a constant is per site, and is to be multiplied by both coverages. The adsorbate's atoms vibrate harmonically on a rigid slab, with imaginary modes and those under 50 cm⁻¹ raised to that, which understates the entropy of what is loosely bound.", "°C": [200, 300, 400], "forward": {"rev-vdW-DF2_zero_point_change_to_the_top_eV": -0.14, "rev-vdW-DF2_prefactor_over_the_top_at_300_°C_per_s": "2.9e+12", "log10_rate_constant_per_s": {"rev-vdW-DF2": [3.5, 5.1, 6.3], "r²SCAN+rVV10": [3.1, 4.8, 6.0], "optB88-vdW": [2.8, 4.5, 5.8], "RPBE": [1.7, 3.6, 4.9], "range": [1.8, 1.5, 1.4], "range_without_RPBE": [0.7, 0.6, 0.5]}}, "backward": {"rev-vdW-DF2_zero_point_change_to_the_top_eV": -0.04, "rev-vdW-DF2_prefactor_over_the_top_at_300_°C_per_s": "7.9e+12", "log10_rate_constant_per_s": {"rev-vdW-DF2": [5.2, 6.6, 7.5], "r²SCAN+rVV10": [3.8, 5.5, 6.6], "optB88-vdW": [4.7, 6.2, 7.2], "RPBE": [4.9, 6.4, 7.4], "range": [1.4, 1.1, 0.9], "range_without_RPBE": [1.4, 1.1, 0.9]}}}, "in_rev-vdW-DF2": {"apart": {"CH3CCHC*": "C to 1 Ni and 2 Si; C to 1 Ni; C to 1 Ni and 1 Si", "CH2CCHC*": "C to 1 Ni and 2 Si; C to 1 Ni (×2); C to 1 Ni and 1 Si", "H*": "H to 1 Si"}, "along_the_path": {"before": {"eV_against_the_top_on_the_structures_mesh": -0.99, "parting_C5–H8_Å": 1.1, "bonded": "C to 1 Ni and 2 Si; C to 1 Ni; C to 1 Ni and 1 Si"}, "top": {"eV_against_the_top_on_the_structures_mesh": 0.0, "parting_C5–H8_Å": 1.95, "bonded": "C to 1 Ni and 2 Si; C to 1 Ni (×2); C to 1 Ni and 1 Si; H to 1 Ni"}, "after": {"eV_against_the_top_on_the_structures_mesh": -0.73, "parting_C5–H8_Å": 3.41, "bonded": "C to 1 Ni and 2 Si; C to 1 Ni (×2); C to 1 Ni and 1 Si; H to 1 Si"}}, "at_the_top": {"bonds_to_the_slab_Å": {"C1–Si(s)": [1.9, 1.91], "C1–Ni(s)": [2.19], "C2–Ni(s)": [2.1], "C4–Si(s)": [1.92], "C4–Ni(s)": [2.09], "C5–Ni(s)": [2.11], "H8–Ni(s)": [1.51]}, "own_bonds_Å": {"C1–C2": 1.42, "C2–H3": 1.1, "C2–C4": 1.47, "C4–C5": 1.42, "C5–H6": 1.1, "C5–H7": 1.09}, "bader_charge_e": -2.21, "bader_charges_e": {"C1": -1.37, "C2": -0.1, "H3": 0.05, "C4": -0.69, "C5": -0.09, "H6": 0.04, "H7": 0.05, "H8": -0.11}, "work_function_eV": {"clean": 5.01, "with_it": 4.51}, "d_band_centre_of_the_bonded_atoms_when_clean_eV": -1.77, "largest_move_of_a_slab_atom_Å": 0.34, "wavenumbers_cm-1": "415i 223 249 325 341 351 386 454 539 565 694 768 808 927 973 1139 1201 1228 1336 1436 1714 2969 3008 3102", "structure_Å": "C1 0.00 0.00 0.84; C2 0.97 0.76 1.56; H3 1.57 0.26 2.34; C4 1.17 2.21 1.47; C5 2.24 2.79 2.21; H6 2.76 2.17 2.95; H7 2.26 3.86 2.40; H8 3.88 2.95 1.15; Si(s) 0.42 -1.72 0.15; Si(s) -1.47 0.82 -0.04; Ni(s) 1.97 0.02 -0.13; Si(s) 0.52 3.34 0.05; Ni(s) 2.81 2.46 0.19"}}, "run_times": ["a search for a fragment's poses with the learned potential PET-MAD (88 atoms): 896 s on 16 vCPUs (Intel Xeon).", "a search for a step's saddles with the learned potential PET-MAD (88 atoms): 1,346 s on 16 vCPUs (Intel Xeon).", "rev-vdW-DF2 search for a saddle and its ends in our DFT code, with the learned potential PET-MAD choosing the steps (88 atoms): 870 s on 16 vCPUs (AMD EPYC).", "rev-vdW-DF2 relaxation of a slab in our DFT code (80 atoms): 40 s on 16 vCPUs (Intel Xeon).", "rev-vdW-DF2 single point on a slab in our DFT code, with a search for lower electronic states, 3 runs (80 to 88 atoms): 25 to 364 s each on 16 vCPUs (AMD EPYC, Intel Xeon).", "r²SCAN+rVV10 single point on a slab in our DFT code, with a search for lower electronic states, 2 runs (80 to 88 atoms): 126 to 243 s each on 16 vCPUs (AMD EPYC, Intel Xeon).", "optB88-vdW single point on a slab in our DFT code, with a search for lower electronic states, 2 runs (80 to 88 atoms): 48 to 50 s each on 16 vCPUs (AMD EPYC, Intel Xeon).", "RPBE single point on a slab in our DFT code, with a search for lower electronic states, 2 runs (80 to 88 atoms): 28 to 80 s each on 16 vCPUs (AMD EPYC).", "searches for saddles and their ends with a learned potential, and not DFT (88 atoms): 25 s on one shared H100.", "rev-vdW-DF2 force constants of an adsorbate by finite differences in our DFT code, 2 runs (88 atoms): 321 to 331 s each on 16 vCPUs (AMD EPYC)."]}